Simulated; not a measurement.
{"formula": "K6Yb3P5S20", "space_group": "C2/c", "property": "a calculation that gave no result", "of": "relaxed structure and ground state", "method": {"name": "PBE", "program": "dft", "in_general": "The crystal is relaxed with density functional theory in a plane-wave PAW code, using PBE, a GGA functional, with spin. DFT starts from a learned potential's guess (PET-MAD or PET-OMat) where that lies near the starting structure, and from the starting structure too where the guess goes far. A few collinear magnetic orders are tried wherever a moment survives, and the relaxation keeps the starting symmetry unless such an order lowers it. All this is at 0 K, for perfectly ordered crystals, without zero-point energy, spin–orbit coupling, a Hubbard U or long-range dispersion forces."}, "notes": ["Its times may leave out other runs that it had begun."], "structure": {"relaxed_in": null, "starting_structure": "a measured one from the Crystallography Open Database", "before_relaxation": {"space_group": "C2/c", "cell": {"a": 27.12, "b": 12.551, "c": 25.193, "beta": 118.94}, "sites": [["K", "8f", 0.0308, 0.1786, 0.0217], ["K", "8f", 0.0686, 0.2107, 0.2303], ["K", "8f", 0.0722, 0.2054, 0.732], ["K", "8f", 0.1682, 0.3326, 0.577], ["K", "8f", 0.1779, 0.4018, 0.3624], ["K", "8f", 0.2178, 0.2899, 0.0736], ["Yb", "8f", 0.0141, 0.4903, 0.8775], ["Yb", "8f", 0.125, 0.0062, 0.4374], ["Yb", "8f", 0.2327, 0.0302, 0.2434], ["P", "8f", 0.0674, 0.2624, 0.4078], ["P", "8f", 0.0831, 0.2621, 0.9056], ["P", "8f", 0.1267, 0.4623, 0.69], ["P", "8f", 0.1697, 0.0006, 0.5947], ["P", "8f", 0.1773, 0.0278, 0.3362], ["S", "8f", 0.021, 0.1267, 0.3848], ["S", "8f", 0.0341, 0.1338, 0.8969], ["S", "8f", 0.0454, 0.356, 0.4604], ["S", "8f", 0.0503, 0.3509, 0.332], ["S", "8f", 0.0505, 0.3483, 0.8263], ["S", "8f", 0.0679, 0.3733, 0.6204], ["S", "8f", 0.0821, 0.4445, 0.2177], ["S", "8f", 0.0863, 0.3658, 0.9706], ["S", "8f", 0.0935, 0.0479, 0.5278], ["S", "8f", 0.0951, 0.0302, 0.3158], ["S", "8f", 0.1503, 0.2248, 0.4515], ["S", "8f", 0.1599, 0.2024, 0.9277], ["S", "8f", 0.163, 0.1311, 0.1393], ["S", "8f", 0.1736, 0.4496, 0.1634], ["S", "8f", 0.1819, 0.3695, 0.7601], ["S", "8f", 0.1911, 0.1003, 0.7954], ["S", "8f", 0.1958, 0.1628, 0.3013], ["S", "8f", 0.2087, 0.1166, 0.6585], ["S", "8f", 0.2154, 0.0325, 0.0523], ["S", "8f", 0.2264, 0.0249, 0.4279]]}}, "notes_on_the_results": {"notes": ["It was stopped before it finished."]}, "run_times": {"this_calculation": ["The learned potential PET-MAD, first guess at the structure, which DFT may not use (136 atoms): 44 s on 4 vCPUs (AMD EPYC).", "PBE single point, 13 runs (136 atoms, spin-polarised): from 4.6 min (3 k-points) to 6.5 h (12 k-points, light settings) on 32 vCPUs, summing to 27 h.", "PBE single point, 19 runs (136 atoms, 12 k-points, light settings): from 2.9 min to 5.4 h (spin-polarised) on 16 vCPUs, summing to 31 h.", "PBE single point, with its SCF unconverged, 68 runs (136 atoms, spin-polarised): from 23 min (3 k-points) to 5.3 h (12 k-points, light settings) on 16 vCPUs, summing to 150 h.", "PBE single point, with its SCF unconverged (136 atoms, 30 k-points, spin-polarised): 36 min on 32 vCPUs (AMD EPYC).", "PBE relaxation (136 atoms, 9 k-points, spin-polarised, 5 steps): 92 min on 16 vCPUs (Intel Xeon).", "PBE relaxation (136 atoms, 12 k-points, spin-polarised, 10 steps): 8.8 h on 32 vCPUs (AMD EPYC).", "PBE relaxation, with its SCF unconverged (136 atoms, 12 k-points, spin-polarised): 85 min on 16 vCPUs (Intel Xeon).", "PBE single point, out of memory, 43 runs (136 atoms, spin-polarised): from 1 s (30 k-points) to 16 s (12 k-points, light settings) on 32 vCPUs, summing to 1.7 min.", "Together these used 4119 vCPU-hours."]}}